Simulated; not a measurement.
{"formula": "Fe2BP3O12", "space_group": "P6_3/m", "property": "relaxed structure and ground state", "method": {"name": "PBE", "program": "VASP 6.6.1", "in_general": "The crystal is relaxed with density functional theory in VASP, a plane-wave PAW code, using PBE, a GGA functional, with spin. DFT starts from a learned potential's guess (PET-MAD or PET-OMat) where that lies near the starting structure, and from the starting structure too where the guess goes far. A few collinear magnetic orders are tried wherever a moment survives, and the relaxation keeps the starting symmetry unless such an order lowers it. All this is at 0 K, for perfectly ordered crystals, without zero-point energy, spin–orbit coupling, a Hubbard U or long-range dispersion forces. VASP gives the energies, forces and stresses, and our own optimiser moves the atoms and the cell, with the stress corrected for the finite cutoff."}, "values": {"volume_Å3_per_atom": 12.04, "density_g_per_cm3": 3.12, "formation_energy_eV_per_atom": -1.958, "band_gap_eV": 1.34, "least_direct_gap_eV": 1.36, "magnetic_order": "antiferromagnetic", "net_spin_moment_μB_per_formula_unit": 0.0, "largest_atomic_spin_moment_μB": 3.77}, "structure": {"cell": {"a": 8.15, "c": 7.534}, "sites": [["Fe", "4f", "1/3", "2/3", 0.0452], ["B", "2a", 0, 0, 0.25], ["P", "6h", 0.3606, 0.0443, 0.25], ["O", "6h", 0.0538, 0.188, 0.25], ["O", "6h", 0.1268, 0.5201, 0.25], ["O", "12i", 0.1625, 0.7268, 0.5808]], "relaxed_in": "PBE", "starting_structure": "a measured one from the Crystallography Open Database", "before_relaxation": {"space_group": "P6_3/m", "cell": {"a": 8.031, "c": 7.409}, "sites": [["Fe", "4f", "1/3", "2/3", 0.0481], ["B", "2a", 0, 0, 0.25], ["P", "6h", 0.3604, 0.045, 0.25], ["O", "6h", 0.0571, 0.1904, 0.25], ["O", "6h", 0.1263, 0.5214, 0.25], ["O", "12i", 0.1624, 0.7282, 0.5797]]}}, "measured": ["Measured at an unlisted temperature: a = 8.031 Å and c = 7.409 Å (Zhang et al., Journal of Solid State Chemistry, 2010; COD 1563586). The relaxed volume is 4.7% larger. In the measured cell, the relaxed fractional coordinates put every atom within 0.03 Å of its measured place."], "notes_on_the_results": {"notes": ["Relaxed Fe₂BP₃O₁₂: space group P6_3/m, 36 atoms in the primitive cell, 12.04 Å³ per atom, 3.12 g/cm³", "Neighbours: Fe has 6 O (3 at 1.94 and 3 at 2.15 Å) [FeO₆ octahedron, uneven bonds, angles 74 to 98°]. B has 3 O at 1.37 Å. P has 4 O (2 at 1.53, 1 at 1.55 and 1 at 1.60 Å). O1 has 1 B at 1.37 Å and 1 P at 1.60 Å (B–O–P 138°). O2 has 1 P at 1.55 Å and 2 Fe at 2.15 Å. O3 has 1 P at 1.53 Å and 1 Fe at 1.94 Å (P–O–Fe 143°). The shortest Fe–Fe distance is 3.09 Å.", "Formation energy: −1.958 eV per atom, from ferromagnetic bcc Fe (space group Im-3m), α-rhombohedral B (space group R-3m), black P (space group Cmce; measured enthalpies usually start from red P or else from white P, which lies higher) and O₂ molecules.", "Magnetism: antiferromagnetic, with no net moment. Spins are opposed in all of the Fe–Fe pairs at 3.09 Å and in all at 4.45 Å. The spins form alternating (111) layers, 1.8 Å apart. The moments within atomic spheres, whose radii are about 0.4 of each atom's shortest bond and so grow with it, are Fe ±3.77, O3 ±0.10 μB.", "This is the lowest state found from ten collinear starts. On the structure relaxed from parallel spins, rougher runs with fewer k-points give the states these energies in meV per Fe, by the share of Fe–Fe pairs that are opposed: this order (all at 3.08 Å and none at 4.76 Å), −46; all at 3.08 Å and 1/3 at 4.76 Å, −40; all at 3.08 Å and 2/3 at 4.76 Å, −33; none at 3.08 Å and all at 4.76 Å, −28; parallel, 0. With each relaxed and with the full k-points, this state lies 46 meV per Fe below parallel spins. The list leaves out further states, from −25 up.", "Band gap (PBE): 1.34 eV, indirect, from L to Γ. The least direct gap is 1.36 eV, at A."]}, "run_times": {"this_calculation": ["The learned potential PET-OMat, first guess at the structure, which DFT may not use (36 atoms): 12 s on 4 vCPUs (AMD EPYC).", "VASP, PBE single point, 14 runs: from 79 s (36 atoms, 3×3×3 k-mesh, spin-polarised, light settings) to 24 min (72 atoms, 24 k-points, spin-polarised, light settings) on 32 vCPUs, summing to 1.7 h.", "The learned potential PET-OMat, finite-difference Hessian to precondition DFT's relaxation, 2 runs (36 atoms): 10 to 11 s each on 4 vCPUs (Intel Xeon).", "VASP, PBE relaxation, 2 runs (36 atoms, spin-polarised): 5.5 min (3×3×3 k-mesh, 2 steps) and 7.9 min (36 k-points, 3 steps) on 32 vCPUs.", "VASP, PBE single point with band energies (36 atoms, 4×4×4 k-mesh, bands at 90 k-points, spin-polarised): 37 min on 32 vCPUs (AMD EPYC).", "Together these used 81 vCPU-hours."]}}